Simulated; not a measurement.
{"formula": "HfNi4Al3", "space_group": "P4/mmm", "property": "Bader charges", "method": {"name": "r²SCAN, with Bader's analysis of the density", "program": "our DFT code", "known_error": "In our tests on over 100 crystals, our DFT code's and VASP's mean charges of an element differed by 0.01 e in the median, and by about 0.3 e at most, in perchlorates, where our DFT code's match a calculation with all the electrons."}, "notes": ["Sites are numbered by element in the order of the structure's list, and are given only where an element's atoms differ by 0.05 e or more.", "A Bader charge is not an oxidation state: in a salt it's usually smaller, and in an alloy it also counts how the atoms share the space.", "Our own script averages the atoms' charges, and gives any maximum of the density on a bond between two like atoms of a non-metal or metalloid to those atoms.", "Electrons between the atoms, as in an electride, count as an atom's unless the density has a maximum there.", "The values leave out spin–orbit coupling."], "structure": {"cell": {"a": 4.16, "c": 5.945}, "sites": [["Hf", "1a", 0, 0, 0], ["Ni", "4i", 0, 0.5, 0.2641], ["Al", "1b", 0, 0, 0.5], ["Al", "1c", 0.5, 0.5, 0], ["Al", "1d", 0.5, 0.5, 0.5]], "relaxed_in": "r²SCAN", "starting_structure": "a calculated one from the Alexandria database"}, "values": {"mean_charges_e": {"Hf": 1.54, "Ni": -1.58, "Al": 1.59}, "charges_of_unlike_sites_e": {"Al1": 1.65, "Al2": 1.35, "Al3": 1.78}, "mean_basin_volumes_Å3": {"Hf": 12.5, "Ni": 17.2, "Al": 7.2}}, "ground_state": {"method": "r²SCAN", "program": "our DFT code", "energy_above_hull_meV_per_atom": 61, "magnetic_order": "none"}, "run_times": {"this_property": ["Our DFT code, r²SCAN single point with Bader charges (8 atoms, 864 k-points): 47 s on 4 vCPUs (Intel Xeon)."]}}